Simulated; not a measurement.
{"series": "Crystals of Ru with 2 ligands bound by 1 C, 1 ligand bound by 1 Cl, 1 ligand bound by 5 C", "what_changes": "the ligands, or the crystal's form", "about": "These values are gathered from the members' own records, and the series may have further members that aren't given here. A pair of members is compared in the methods that have both. The methods disagree on it if two put it in opposite orders, each by more than any stated margin, and it's otherwise too close to tell if one is within that margin. Signs are counted likewise. A percentage is null where the mean size is within the margin. Agreement between methods doesn't show that they're right.", "quantities": [{"quantity": "the static energy of sublimation, in kJ/mol", "methods_and_checks": ["Plane-wave PAW DFT in VASP 6.6.1, at 520 eV, without spin–orbit coupling. rev-vdW-DF2 relaxed the crystal, with its cell and in its starting symmetry unless a mode at Γ proved clearly unstable, and the free molecule. r²SCAN-D4, r²SCAN+rVV10 and, in all but the dearest crystals, PBE0-D4 are single points on those structures. The compound is taken to stay this crystal and to evaporate whole: melting, other crystal forms, the loss of a ligand and decomposition weren't calculated, so a value doesn't show that it can be sublimed. In a check against measurements, rev-vdW-DF2 met our marks for enthalpies and temperatures, but missed our mark for changes between like compounds. They're mostly halides, carbonyls, cyclopentadienyls and β-diketonates, with no amide or alkoxide. Some vibrations, single points and gases' shapes were redone after its first scores. On 69 measured crystals the enthalpy's mean error was 13% in rev-vdW-DF2, 13% in r²SCAN-D4, 19% in r²SCAN+rVV10 and 11% in PBE0-D4, with biases of +8%, +3%, +17% and +3%. Part of that is the measurements', as two of one compound differ by 13% on average, in the 39 that have several. In rev-vdW-DF2 the change between 92 like pairs was off by 14 kJ/mol (81% of its mean size), with the right sign in 40 of the 53 changes of 10 kJ/mol or more. On 29, the kelvins at which a measured pressure is reached were off by 8%, 12%, 8% and 12%, in that order of methods, and the pressures by a mean 1.0, 1.6, 1.0 and 1.7 powers of ten. For the 16 metal-organics, hypothetical packings included, log10 of the calculated pressure over the measured one averaged +1.2, +1.9, +0.1 and +2.4, and 9 M(acac)3's entropies of sublimation were 12 to 20% too high, which r²SCAN+rVV10's high enthalpies offset. Hypothetical packings were off by 24% in 25 enthalpies and 15% in 6 temperatures, in rev-vdW-DF2. The worst temperature, ZrBr4's, was off by -44%."], "members": [{"member": "Ru(C5H5)(CO)2Cl (C5H5 is c1cc[cH-]c1) in P2_1/c, COD 7206906", "rev-vdW-DF2": 101.2, "r²SCAN-D4": 96.3, "r²SCAN+rVV10": 107.7, "PBE0-D4": 97.0}, {"member": "Ru(C5H4Me)(CO)2Cl (C5H4Me is Cc1cc[cH-]c1) in P2_1/c, COD 7206910", "rev-vdW-DF2": 103.3, "r²SCAN-D4": 96.8, "r²SCAN+rVV10": 108.3, "PBE0-D4": 97.9}, {"member": "Ru(C5Me5)(CO)2Cl (C5Me5 is Cc1c(C)c(C)[c-](C)c1C) in P-1, COD 7206908", "rev-vdW-DF2": 117.0, "r²SCAN-D4": 106.9, "r²SCAN+rVV10": 122.9, "PBE0-D4": 101.2}, {"member": "Ru(C5Me5)(CO)2Cl (C5Me5 is Cc1c(C)c(C)[c-](C)c1C) in P2_1/c, COD 7206909", "rev-vdW-DF2": 116.8, "r²SCAN-D4": 107.8, "r²SCAN+rVV10": 122.6, "PBE0-D4": 104.7}], "agreement": {"margin": 2.0, "all methods": {"on_each_member's_sign": {"agree": 4, "disagree": 0}, "on_each_pair's_order": {"agree": 4, "disagree": 0, "too_close_to_tell": 2}}, "r²SCAN-D4 against rev-vdW-DF2": {"on_each_member's_sign": {"agree": 4, "disagree": 0}, "on_each_pair's_order": {"agree": 4, "disagree": 0, "too_close_to_tell": 2}, "mean_difference": -7.62, "mean_absolute_difference_as_percent_of_the_mean_size": 7.0, "mean_absolute_difference_in_changes_between_members_as_percent_of_their_mean_size": 29.7}, "r²SCAN+rVV10 against rev-vdW-DF2": {"on_each_member's_sign": {"agree": 4, "disagree": 0}, "on_each_pair's_order": {"agree": 4, "disagree": 0, "too_close_to_tell": 2}, "mean_difference": 5.8, "mean_absolute_difference_as_percent_of_the_mean_size": 5.3, "mean_absolute_difference_in_changes_between_members_as_percent_of_their_mean_size": 7.6}, "PBE0-D4 against rev-vdW-DF2": {"on_each_member's_sign": {"agree": 4, "disagree": 0}, "on_each_pair's_order": {"agree": 4, "disagree": 0, "too_close_to_tell": 2}, "mean_difference": -9.37, "mean_absolute_difference_as_percent_of_the_mean_size": 8.6, "mean_absolute_difference_in_changes_between_members_as_percent_of_their_mean_size": 68.1}}}, {"quantity": "the temperature at which the crystal's vapour pressure is 133 Pa, in K", "methods_and_checks": ["Plane-wave PAW DFT in VASP 6.6.1, at 520 eV, without spin–orbit coupling. rev-vdW-DF2 relaxed the crystal, with its cell and in its starting symmetry unless a mode at Γ proved clearly unstable, and the free molecule. r²SCAN-D4, r²SCAN+rVV10 and, in all but the dearest crystals, PBE0-D4 are single points on those structures. The compound is taken to stay this crystal and to evaporate whole: melting, other crystal forms, the loss of a ligand and decomposition weren't calculated, so a value doesn't show that it can be sublimed. Every method shares rev-vdW-DF2's harmonic vibrations. The crystal has no thermal expansion or disorder, which overstates the entropy of sublimation and the pressure. The gas is ideal, with one conformer and any mirror image. Above its melting point the real pressure is the liquid's, which is lower. In a check against measurements, rev-vdW-DF2 met our marks for enthalpies and temperatures, but missed our mark for changes between like compounds. They're mostly halides, carbonyls, cyclopentadienyls and β-diketonates, with no amide or alkoxide. Some vibrations, single points and gases' shapes were redone after its first scores. On 69 measured crystals the enthalpy's mean error was 13% in rev-vdW-DF2, 13% in r²SCAN-D4, 19% in r²SCAN+rVV10 and 11% in PBE0-D4, with biases of +8%, +3%, +17% and +3%. Part of that is the measurements', as two of one compound differ by 13% on average, in the 39 that have several. In rev-vdW-DF2 the change between 92 like pairs was off by 14 kJ/mol (81% of its mean size), with the right sign in 40 of the 53 changes of 10 kJ/mol or more. On 29, the kelvins at which a measured pressure is reached were off by 8%, 12%, 8% and 12%, in that order of methods, and the pressures by a mean 1.0, 1.6, 1.0 and 1.7 powers of ten. For the 16 metal-organics, hypothetical packings included, log10 of the calculated pressure over the measured one averaged +1.2, +1.9, +0.1 and +2.4, and 9 M(acac)3's entropies of sublimation were 12 to 20% too high, which r²SCAN+rVV10's high enthalpies offset. Hypothetical packings were off by 24% in 25 enthalpies and 15% in 6 temperatures, in rev-vdW-DF2. The worst temperature, ZrBr4's, was off by -44%."], "members": [{"member": "Ru(C5H5)(CO)2Cl (C5H5 is c1cc[cH-]c1) in P2_1/c, COD 7206906", "rev-vdW-DF2": 373.0, "r²SCAN-D4": 354.0, "r²SCAN+rVV10": 398.0, "PBE0-D4": 356.0}, {"member": "Ru(C5H4Me)(CO)2Cl (C5H4Me is Cc1cc[cH-]c1) in P2_1/c, COD 7206910", "rev-vdW-DF2": 384.0, "r²SCAN-D4": 358.0, "r²SCAN+rVV10": 404.0, "PBE0-D4": 362.0}, {"member": "Ru(C5Me5)(CO)2Cl (C5Me5 is Cc1c(C)c(C)[c-](C)c1C) in P-1, COD 7206908", "rev-vdW-DF2": 407.0, "r²SCAN-D4": 370.0, "r²SCAN+rVV10": 429.0, "PBE0-D4": 349.0}], "agreement": {"margin": 5.0, "all methods": {"on_each_member's_sign": {"agree": 3, "disagree": 0}, "on_each_pair's_order": {"agree": 0, "disagree": 2, "too_close_to_tell": 1}}, "r²SCAN-D4 against rev-vdW-DF2": {"on_each_member's_sign": {"agree": 3, "disagree": 0}, "on_each_pair's_order": {"agree": 2, "disagree": 0, "too_close_to_tell": 1}, "mean_difference": -27.3, "mean_absolute_difference_as_percent_of_the_mean_size": 7.0, "mean_absolute_difference_in_changes_between_members_as_percent_of_their_mean_size": 52.9}, "r²SCAN+rVV10 against rev-vdW-DF2": {"on_each_member's_sign": {"agree": 3, "disagree": 0}, "on_each_pair's_order": {"agree": 3, "disagree": 0}, "mean_difference": 22.3, "mean_absolute_difference_as_percent_of_the_mean_size": 5.8, "mean_absolute_difference_in_changes_between_members_as_percent_of_their_mean_size": 14.7}, "PBE0-D4 against rev-vdW-DF2": {"on_each_member's_sign": {"agree": 3, "disagree": 0}, "on_each_pair's_order": {"agree": 1, "disagree": 2}, "mean_difference": -32.3, "mean_absolute_difference_as_percent_of_the_mean_size": 8.3, "mean_absolute_difference_in_changes_between_members_as_percent_of_their_mean_size": 120.6}}}]}